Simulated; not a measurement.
{"series": "Scattering at Cu3Al(100), with one point defect in a cell", "what_changes": "the defect", "about": "These values are gathered from the members' own records, and the series may have further members that aren't given here. A pair of members is compared in the methods that have both. The methods disagree on it if two put it in opposite orders, each by more than any stated margin, and it's otherwise too close to tell if one is within that margin. Signs are counted likewise. A percentage is null where the mean size is within the margin. Agreement between methods doesn't show that they're right.", "quantities": [{"quantity": "drift_lost", "methods_and_checks": ["Plane-wave PAW DFT in the DFT code gave the probabilities with which the face reflects each Bloch state at the Fermi level of a half-infinite crystal into each other one. Boltzmann's equation then gave what that costs a current along the face, with the crystal's own band velocities and one mean free path for all states. Nothing is fitted. Structures were relaxed in r²SCAN (with rVV10 under a sheet), in cells about 1 nm wide, but for steps and ordered layers. A learned potential first relaxed any defects and roughness, and annealed or melted any cover that was laid at random, which may have ordered. All methods share those structures. Faces and their endings were chosen by their geometry, and not by their energies. drift_lost is 0 for a face that keeps every electron's velocity along it, and 1 for a diffuse one, and it passes 1 where electrons are turned back. One minus it is the specularity that gives a thick film the same resistivity under Fuchs' boundary condition on this crystal's own Fermi surface. That isn't the one that the free-electron formula would fit, nor the share that keeps its wavevector. The added resistivity times the thickness is for one such face on a film that is much thicker than the mean free path, and doesn't depend on that path. Both are means over the current's directions in the face, unless one is named. A point defect's cross-section is the rise in drift_lost over the flat bare face's, times the area for each defect. The atoms are frozen. Left out are roughness on scales beyond the cell, any conduction by surface states or by a covering layer itself, collisions while an electron lingers at the face, and a thin film's own quantised bands. This method missed its lab check. The main method differed from 14 measured rises in resistivity of thin single-crystal films, of 6 elemental metals, by a factor of 1.8 on average (all too low), with a guessed roughness or cover and the other face diffuse. In the one magnet it was over fourfold too low. It differed from 12 measured effects of covering or roughening a face by a factor of 2.0 on average, and on differences between one metal's covers did hardly better than predicting none. Nearly all of those measurements are from one laboratory. No compound has a firm check. Earlier calculations of scattering at faces missed too. For adsorbates in eight small cells, a cutoff of 570 eV, a thicker slab and a denser self-consistent mesh each moved drift_lost by at most 1.5%, four times the summed k-points by at most 3% (but one bare face's by 7%), and a deeper and finer relaxation by at most 6%. Cells 1.5 times as wide moved it by at most 3% for four rough faces and by +13% for an oxidised one, and raised four lone adsorbates' cross-sections by 0 to 23%. A smearing of 0.2 eV can itself change a face's reflections. Quantum wave packets, in tight-binding models fitted to DFT, were run on wide unrelaxed films 4 to 10 nm thick, with a lifetime of 15 fs. Their rise over the bulk's resistivity was the following multiple of this model's for the same finite film: 1.07 to 1.4 for rough Cu(111) and Cu(100), 1.4 to 1.6 for rough Rh(111), 1.6 to 2.4 for rough Mo(100), 0.8 to 0.9 for flat Cu(111), 1.2 to 1.3 for flat Rh(111), and 1.6 to 1.9 for flat Mo(100). On flat Cu(100) they gave a rise of 2 to 4%, where this model gives under 0.5%."], "members": [{"member": "flat and bare", "r²SCAN": 0.105, "LAK": 0.104}, {"member": "one adsorbed C in the cell", "note": "It has one in each 92 Å².", "r²SCAN": 0.547, "PBEsol": 0.545, "LAK": 0.536}, {"member": "one adsorbed Cl in the cell", "note": "It has one in each 92 Å².", "r²SCAN": 0.329, "PBEsol": 0.325, "LAK": 0.316}, {"member": "one adsorbed F in the cell", "note": "It has one in each 92 Å².", "r²SCAN": 0.247, "PBEsol": 0.24, "LAK": 0.236}, {"member": "one adsorbed H in the cell", "note": "It has one in each 92 Å².", "r²SCAN": 0.25, "PBEsol": 0.233, "LAK": 0.241}, {"member": "one adsorbed N in the cell", "note": "It has one in each 92 Å².", "r²SCAN": 0.548, "PBEsol": 0.544, "LAK": 0.543}, {"member": "one adsorbed O in the cell", "note": "It has one in each 92 Å².", "r²SCAN": 0.44, "PBEsol": 0.436, "LAK": 0.438}]}]}